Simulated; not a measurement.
{"formula": "Rh2Cu5", "space_group": "C2/c", "property": "optical response and colour of a metal", "method": {"name": "r²SCAN", "program": "dft", "known_error": "In our tests on 21 metals, its reflectance near 633 nm missed the measured one by 4 percentage points in the median, but by 19 to 28 in copper, TiN and AuAl₂, and in an earlier test by 38 in VN."}, "notes": ["The spectrum is that of independent particles, without local fields or spin–orbit coupling. The free electrons' damping isn't calculated, but taken as 0.1 eV. The transitions between bands are smeared by 0.1 eV, and their lifetimes, which would smooth peaks and dips, are left out.", "A reflectance is a flat surface's at normal incidence, and the colour is that of its mirror reflection in daylight. They and ε are means over polarisations. The film is free-standing and has that mean ε, and the sunlight is AM1.5G. The sphere is far smaller than the wavelength, and a value for a range is a mean over photon energy.", "r²SCAN puts the filled d bands of Cu too high, so any transitions from them begin too low, in a true metal by some tenths of an eV.", "The lowest plasmon is taken as the first energy at which ε₁ rises through zero with an ε₂ under 2, or under 5 if that zero is sharp."], "values": {"unscreened_plasma_energy_of_free_electrons_eV": 3.03, "least_unscreened_plasma_energy_over_polarisations_eV": 2.6, "polarisation_of_plasmon_and_onset": "in the direction in which the crystal conducts best", "lowest_plasmon_eV": null, "interband_onset_eV": null, "reflectance_percent": {"450 nm": 62, "550 nm": 65, "633 nm": 67, "650 nm": 67}, "permittivity_at_633_nm": {"ε1": -11, "ε2": 27}, "interband_ε2": {"0.5 eV": 100, "0.75 eV": 62, "1 eV": 49, "1.25 eV": 41, "1.5 eV": 38, "2 eV": 26, "3 eV": 13, "5 eV": 5.5}, "plasmonic_quality_−ε1/ε2_at_633_nm": 0.42, "colour_CIELAB": {"L*": 84, "a*": 0, "b*": 3, "C*": 3}, "sunlight_absorbed_by_an_opaque_piece_percent": 33, "daylight_through_a_10_nm_film_percent": 18, "width_of_hyperbolic_range_eV": 0.0, "absorption_of_a_small_sphere_in_water_um2_per_um3": {"400 to 700 nm": 14, "700 to 1350 nm": 3.6}, "mean_interband_ε2_from_800_to_2500_nm": 54}, "structure": {"cell": {"a": 11.435, "b": 4.451, "c": 6.752, "beta": 93.27}, "sites": [["Rh", "8f", 0.0727, 0.171, 0.1088], ["Cu", "4e", 0, 0.6667, 0.25], ["Cu", "8f", 0.147, 0.334, 0.4664], ["Cu", "8f", 0.2147, 0.1704, 0.8192]], "relaxed_in": "r²SCAN", "starting_structure": "a calculated one from the Alexandria database"}, "ground_state": {"method": "r²SCAN", "program": "dft", "energy_above_hull_meV_per_atom": 61, "magnetic_order": "none"}, "notes_on_the_results": {"notes": ["The free electrons' plasma energy is 3.03 eV (3.2 at 24° from a, 3.2 along b and 2.6 at 21° from c). The plasmon is given for light polarised in the direction in which the crystal conducts best. That polarisation's ε₁ first rises through zero at 7.90 eV, but with an ε₂ of 2.6 that is too damped to count as a plasmon. With such a loss a zero counts only if its width is under a fifth of its energy, and this one's width is 4.90 eV. That polarisation has no plasmon up to 24 eV.", "For light polarised in the direction in which the crystal conducts best, the ε₂ of the transitions between bands is already over 1 at 0.3 eV, the lowest energy that is looked at, so no onset is given.", "At 633 nm, depending on the polarisation, the reflectance runs from 64 to 71%, a contrast of 7 points.", "The absorption of a small sphere of it in water has no strong, clear peak between 0.5 and 5 eV, but rises to 86 μm² per μm³ by 5 eV. The sphere's plasmon needs ε₁ near −3.5 and a small ε₂.", "From 0.75 eV to 1.49 eV, ε₁ is negative for one polarisation and positive for another, and that is the widest of several such stretches. But to count as hyperbolic it has to be larger in size than ε₂ in both, and no such range is 0.05 eV wide. Within that stretch it comes nearest at 0.96 eV, where ε is −24 + 52i along b and 6.3 + 56i at 31° from c."]}, "run_times": {"this_property": ["r²SCAN single point with independent-particle optics (14 atoms, 384 k-points, 207 bands, k·p interpolation between the k-points): 1.9 min on 16 vCPUs (Intel Xeon)."]}}